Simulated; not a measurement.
{"subject": "MgZnO₂ with Sb on 12.5% of the Mg sites (2.6×10²¹ cm⁻³)", "series": ["Dopants on 12.5% of the Mg sites of MgZnO₂ (2.6×10²¹ cm⁻³)", "Sb on Mg in MgZnO₂"], "host": {"name": "MgZnO₂", "space_group": "Pmc2_1", "conventional_vectors_ang": {"a": [-3.265, 0.0, 0.0], "b": [0.0, 5.614, 0.0], "c": [0.0, 0.0, -5.153]}, "about": "Its lattice was relaxed beforehand in our DFT code, with r²SCAN. It's an ordered model of an alloy whose real crystals are usually disordered.", "conduction_edge_at": "Γ", "valence_edge_at": "Γ"}, "cell": {"about": "One neutral dopant in a periodic cell with the undoped lattice, so the dopants form an ordered array, all of them substitutional, with no pairs, clusters or compensating defects. It doesn't show whether so much can be dissolved, or how much of it would be active in a real sample. In particular, one neutral dopant can't form a negative DX centre by taking another's electron.", "formula": "Mg7Zn8O16Sb", "nearest_dopants_apart_ang": 7.6, "vectors_ang": [[0.0, -5.614, 5.153], [0.0, 5.614, 5.153], [-6.529, 0.0, -5.153]]}, "structure": {"method": "r²SCAN in VASP 6.6.1 (our patched build), on a k-mesh of 4×4×4, shifted off Γ, with our own optimiser. PBEsol first relaxed 6 starts with no symmetry in a cell of 64 atoms: the dopant on its site, with its neighbours moved out or in, with a bond broken in either of two ways, and shaken. r²SCAN then relaxed the lowest few there, each with the symmetry that it nearly had, and the best once more with no symmetry and a bond stretched. That search was repeated in a cell of 32 atoms, where free electrons cost more, and its best form, if new, was tried too. The lowest, and up to five others that might be lower at this concentration, were then relaxed in this cell. A form with less symmetry is taken only if it's lower by about 0.03 eV. In r²SCAN, a dopant whose valence differs from the replaced atom's began with a moment, and unless one is given lost it, or was lower without it. A hybrid's own relaxation, which wasn't run, might trap a carrier that this leaves free.", "known_error": "The search can miss a lower form for a dopant with two or more spare electrons. ", "site": "Mg site, beside 4 O", "point_group": "m", "keeps_the_site's_symmetry": true, "dopant's_move_ang": 0.31, "bonds_ang": ["O 2.077", "O 2.077", "O 2.338", "O 2.569"], "moment_bohr_magnetons": 1.0, "the_replaced_atom's_bonds_ang": ["O 1.957", "O 1.957", "O 1.967", "O 1.973"], "atoms_near_the_dopant_ang": ["Sb 0.000 0.000 0.000", "O 1.656 0.683 1.051", "O -1.656 0.683 1.051", "O 0.000 -2.050 1.123", "O 0.000 -0.158 -2.564", "Zn 1.681 2.579 0.267", "Zn -1.681 2.579 0.267", "Zn 1.688 0.847 -2.472", "Zn -1.688 0.847 -2.472", "Mg 0.000 -2.101 -2.457", "Mg -3.249 -0.184 0.262", "Mg 3.249 -0.184 0.262", "Zn 1.582 -2.876 0.265", "Zn -1.582 -2.876 0.265", "O 0.000 3.465 0.721", "Zn 1.620 0.745 3.085", "Zn -1.620 0.745 3.085", "O 1.713 2.640 -1.704", "O -1.713 2.640 -1.704", "O 3.191 -0.180 -1.695", "O -3.190 -0.180 -1.695", "O 0.000 -0.191 3.630", "Mg 0.000 -2.071 3.091", "O 1.599 -2.933 -1.729", "O -1.599 -2.933 -1.729"], "other_forms": [{"energy_over_it_eV": 0.09, "site": "Mg site, beside 4 O", "point_group": "m", "keeps_the_site's_symmetry": true, "dopant's_move_ang": 0.23, "bonds_ang": ["O 2.048", "O 2.077", "O 2.077", "O 2.702"]}], "notes": ["Here the host is distorted throughout the cell, which changes its bands too.", "Another site or form lies close, and the other methods might prefer it."]}, "lattice_strain": {"method": "r²SCAN in VASP 6.6.1 (our patched build): the doped cell's stress, less the undoped cell's and corrected for the plane waves' cutoff and the forces left on its atoms, over the host's stiffness. This is the strain that would free the cell, to first order, averaged over the dopant's orientations. It includes the free carriers' own effect. The bands below are at the undoped lattice, and the gap's further change is the undoped host's under this strain, in r²SCAN.", "known_error": "Against measured lattices, for 17 dopants in Si, Ge, diamond, GaAs, GaSb and two oxides, the median error in the strain over the dopants' density was 0.25 Å³, or 9%, with every sign right, which passed our check. In those oxides, Nb's in SrTiO₃ was 1% too large, and Sn's in In₂O₃ 37% too small. It has no layered host.", "mean_linear_strain_percent": 0.847, "by_axis_percent": {"along a": 0.222, "along b": 0.014, "along c": 2.306}, "linear_strain_over_the_dopants'_density_ang3": 3.2, "gap's_further_change_eV": -0.106}, "bands": {"method": "Each method is a self-consistent run in VASP 6.6.1 (our patched build) on the structure above, with a Gaussian smearing of 0.08 eV and no spin–orbit coupling. Our own script unfolds its orbitals by projecting them on the host's Bloch states. A doped cell's band edge is where most of the weight of the host's edge state has gone, so the dopant's own states may lie in the gap beyond it. Where the dopant splits degenerate states, an edge or valley is the mean of those that fold onto one k-point of the cell. Changes are from the same cell with no dopant, and an edge's own shift is against the mean potential at the cores of the host's atoms beyond the dopant's neighbours. A share on an atom is that of the weight within all the atoms' spheres. Carriers count as free where over half of their orbital (or 35%, if that gives a whole number of them) lies on the host's few states nearest the edge, or nearly all on its nearest dozen, and the edge itself holds some. Two filled orbitals that share one such state evenly count as one. The plane waves reach 430 eV, with the PAW files Mg_GW, O_GW, Sb_GW and Zn_GW. Levels are from the doped cell's valence edge, and their ranges are over the k-points that were run. The dopant's own are the states with over a quarter of their weight on it, within the energies that were looked at. For these levels, an edge that isn't well defined is taken as the undoped cell's, aligned by the potential at the cores, or, in a cell with no free carriers or partly filled band, as its lowest empty level, if that is higher.", "known_error": "Which of a dopant's carriers are bound, and its own levels, weren't checked against measurements, and one dopant in a cell can't be a mixture of charge states. Mo on 6.25% of In₂O₃'s In sites has no free electrons here in HSE06, though measured Mo-doped films have 2 to 5×10²⁰ cm⁻³. In our tests on F in ZnO and Al in Si, a cutoff of 620 eV with finer grids moved the meta-GGAs' change of gap, Fermi level and mass by at most 1%. For Al in 54 atoms of Si, a finer k-mesh moved HSE06's by 3%, 1% and under 1%. The array's shape matters. For 147 dopants in two shapes of cell, scaled to one concentration, r²SCAN's change of gap differed by a median of 0.012 eV (28% of it), and for one in ten by over 0.04 eV, or more than its own size.", "HSE06, a screened hybrid": {"k_mesh": "3×3×3, through Γ", "spin": "It was started with a moment, and the array's moments are all parallel. An edge's level is the two spins' mean.", "outcome": "It gives no free carriers.", "moment_bohr_magnetons": {"cell": 1.0, "in_the_dopant's_sphere": 0.4, "in_its_neighbours'": 0.21}, "undoped_gap_eV": 3.845, "conduction_edge": {"note": "It isn't well defined, since the dopant spreads its weight over levels that lie well apart.", "split_in_the_minority_spin_between": [{"shift_eV": -3.086, "weight_percent": 24}, {"shift_eV": 0.744, "weight_percent": 70}]}, "valence_edge": {"shift_eV": -0.038, "weight_kept_percent": 78, "on_the_dopant_percent": 0.2, "split_in_the_minority_spin_between": [{"shift_eV": -0.228, "weight_percent": 18}, {"shift_eV": 0.036, "weight_percent": 60}], "minority_spin_over_majority_eV": 0.028}, "gap_between_the_cell's_filled_and_empty_bands_at_the_k_points_run_eV": 1.016, "conduction_band_at_the_level_that_one_electron_for_each_dopant_would_reach": {"slope_over_the_undoped_band's": 0.57, "with_only_the_seven_nearest_put_down_to_the_array": 0.55, "with_the_array's_own_slowing": 0.43, "weight_kept_percent": 65, "on_the_dopant_percent": 23.0, "mostly_in_its_shell": "p", "on_the_replaced_atom_when_undoped_percent": 1.1}, "impurity_bands_in_the_gap": [{"spin": "majority", "mean_eV": 0.77, "range_eV": [0.49, 0.84], "filled_percent": 100, "on_the_dopant_percent": 24, "on_its_neighbours_percent": 58, "can_hold_electrons": 1}, {"spin": "minority", "mean_eV": 1.09, "range_eV": [0.8, 1.16], "filled_percent": 100, "on_the_dopant_percent": 28, "on_its_neighbours_percent": 56, "can_hold_electrons": 1}, {"spin": "majority", "mean_eV": 3.5, "range_eV": [3.45, 3.56], "filled_percent": 100, "on_the_dopant_percent": 54, "on_its_neighbours_percent": 27, "can_hold_electrons": 1}], "dopant's_own_levels": [{"shell": "s", "spin": "minority", "range_at_its_few_k_points_eV": [1.04, 1.15], "on_the_dopant_percent": 29}, {"shell": "p", "spin": "majority", "range_at_its_few_k_points_eV": [3.45, 3.56], "on_the_dopant_percent": 54}, {"shell": "p", "spin": "majority", "range_at_its_few_k_points_eV": [4.64, 6.01], "on_the_dopant_percent": 37}, {"shell": "p", "spin": "minority", "range_at_its_few_k_points_eV": [4.79, 6.19], "on_the_dopant_percent": 41}], "energies_looked_at_eV": [-1.1, 8.1], "notes": ["Its k-mesh is too coarse to give a wide band's mean level or filling, and may part one such band into several entries."]}, "r²SCAN, a meta-GGA": {"k_mesh": "6×6×6, shifted off Γ", "spin": "It was started with a moment, and the array's moments are all parallel. An edge's level is the two spins' mean.", "outcome": "It gives no free carriers.", "moment_bohr_magnetons": {"cell": 1.0, "in_the_dopant's_sphere": 0.38, "in_its_neighbours'": 0.22}, "undoped_gap_eV": 2.657, "conduction_edge": {"note": "It isn't well defined, since the dopant spreads its weight over levels that lie well apart.", "split_in_the_minority_spin_between": [{"shift_eV": -2.242, "weight_percent": 27}, {"shift_eV": 0.761, "weight_percent": 66}]}, "valence_edge": {"shift_eV": -0.041, "weight_kept_percent": 78, "on_the_dopant_percent": 0.2, "split_in_the_minority_spin_between": [{"shift_eV": -0.237, "weight_percent": 15}, {"shift_eV": 0.024, "weight_percent": 63}], "minority_spin_over_majority_eV": 0.028}, "gap_between_the_cell's_filled_and_empty_bands_at_the_k_points_run_eV": 0.379, "impurity_bands_in_the_gap": [{"spin": "majority", "mean_eV": 0.5, "range_eV": [0.23, 0.6], "filled_percent": 100, "on_the_dopant_percent": 20, "on_its_neighbours_percent": 57, "can_hold_electrons": 1}, {"spin": "minority", "mean_eV": 0.75, "range_eV": [0.46, 0.85], "filled_percent": 100, "on_the_dopant_percent": 24, "on_its_neighbours_percent": 57, "can_hold_electrons": 1}, {"spin": "majority", "range_eV": [2.89, 3.05], "filled_percent": 100, "on_the_dopant_percent": 50, "on_its_neighbours_percent": 29, "can_hold_electrons": 1}], "dopant's_own_levels": [{"shell": "p", "lies": "in the gap", "spin": "majority", "mean_eV": 2.97, "range_eV": [2.89, 3.04], "filled_percent": 100, "on_the_dopant_percent": 50}, {"shell": "p", "lies": "in the conduction band", "spin": "minority", "mean_eV": 4.6, "range_eV": [3.69, 6.33], "filled_percent": 0, "on_the_dopant_percent": 39}, {"shell": "p", "lies": "in the conduction band", "spin": "majority", "mean_eV": 4.65, "range_eV": [3.56, 6.03], "filled_percent": 0, "on_the_dopant_percent": 36}], "energies_looked_at_eV": [-1.1, 6.9]}, "TASK, a meta-GGA made for band gaps": {"k_mesh": "6×6×6, shifted off Γ", "spin": "It was started with a moment, and the array's moments are all parallel. An edge's level is the two spins' mean.", "outcome": "It gives no free carriers.", "moment_bohr_magnetons": {"cell": 1.0, "in_the_dopant's_sphere": 0.43, "in_its_neighbours'": 0.2}, "undoped_gap_eV": 3.776, "conduction_edge": {"note": "It isn't well defined, since the dopant spreads its weight over levels that lie well apart.", "split_in_the_minority_spin_between": [{"shift_eV": -3.239, "weight_percent": 21}, {"shift_eV": 0.67, "weight_percent": 72}]}, "valence_edge": {"shift_eV": -0.037, "weight_kept_percent": 78, "on_the_dopant_percent": 0.2, "split_in_the_minority_spin_between": [{"shift_eV": -0.231, "weight_percent": 18}, {"shift_eV": 0.041, "weight_percent": 61}], "minority_spin_over_majority_eV": 0.035}, "gap_between_the_cell's_filled_and_empty_bands_at_the_k_points_run_eV": 0.857, "conduction_band_at_the_level_that_one_electron_for_each_dopant_would_reach": {"slope_over_the_undoped_band's": 0.53, "with_only_the_seven_nearest_put_down_to_the_array": 0.51, "with_the_array's_own_slowing": 0.41, "weight_kept_percent": 64, "on_the_dopant_percent": 24.0, "mostly_in_its_shell": "p", "on_the_replaced_atom_when_undoped_percent": 0.8}, "impurity_bands_in_the_gap": [{"spin": "majority", "mean_eV": 0.53, "range_eV": [0.31, 0.62], "filled_percent": 100, "on_the_dopant_percent": 20, "on_its_neighbours_percent": 58, "can_hold_electrons": 1}, {"spin": "minority", "mean_eV": 0.8, "range_eV": [0.57, 0.89], "filled_percent": 100, "on_the_dopant_percent": 24, "on_its_neighbours_percent": 58, "can_hold_electrons": 1}, {"spin": "majority", "mean_eV": 3.24, "range_eV": [3.18, 3.29], "filled_percent": 100, "on_the_dopant_percent": 53, "on_its_neighbours_percent": 29, "can_hold_electrons": 1}], "dopant's_own_levels": [{"shell": "p", "lies": "in the gap", "spin": "majority", "mean_eV": 3.24, "range_eV": [3.18, 3.28], "filled_percent": 100, "on_the_dopant_percent": 53}, {"shell": "p", "lies": "in the conduction band", "spin": "majority", "mean_eV": 5.22, "range_eV": [4.14, 6.78], "filled_percent": 0, "on_the_dopant_percent": 41}, {"shell": "p", "lies": "in the conduction band", "spin": "minority", "mean_eV": 5.25, "range_eV": [4.37, 7.13], "filled_percent": 0, "on_the_dopant_percent": 42}], "energies_looked_at_eV": [-1.1, 7.6]}, "LAK, a meta-GGA made for gaps and bonding": {"k_mesh": "6×6×6, shifted off Γ", "spin": "It was started with a moment, and the array's moments are all parallel. An edge's level is the two spins' mean.", "outcome": "It gives no free carriers.", "moment_bohr_magnetons": {"cell": 1.0, "in_the_dopant's_sphere": 0.38, "in_its_neighbours'": 0.22}, "undoped_gap_eV": 2.852, "conduction_edge": {"note": "It isn't well defined, since the dopant spreads its weight over levels that lie well apart.", "split_in_the_minority_spin_between": [{"shift_eV": -2.379, "weight_percent": 26}, {"shift_eV": 0.75, "weight_percent": 67}]}, "valence_edge": {"shift_eV": -0.037, "weight_kept_percent": 78, "on_the_dopant_percent": 0.2, "split_in_the_minority_spin_between": [{"shift_eV": -0.219, "weight_percent": 17}, {"shift_eV": 0.035, "weight_percent": 61}], "minority_spin_over_majority_eV": 0.032}, "gap_between_the_cell's_filled_and_empty_bands_at_the_k_points_run_eV": 0.602, "impurity_bands_in_the_gap": [{"spin": "majority", "mean_eV": 0.53, "range_eV": [0.26, 0.63], "filled_percent": 100, "on_the_dopant_percent": 21, "on_its_neighbours_percent": 57, "can_hold_electrons": 1}, {"spin": "minority", "mean_eV": 0.79, "range_eV": [0.51, 0.89], "filled_percent": 100, "on_the_dopant_percent": 26, "on_its_neighbours_percent": 56, "can_hold_electrons": 1}, {"spin": "majority", "mean_eV": 2.96, "range_eV": [2.89, 3.03], "filled_percent": 100, "on_the_dopant_percent": 51, "on_its_neighbours_percent": 29, "can_hold_electrons": 1}], "dopant's_own_levels": [{"shell": "p", "lies": "in the gap", "spin": "majority", "mean_eV": 2.96, "range_eV": [2.89, 3.02], "filled_percent": 100, "on_the_dopant_percent": 51}, {"shell": "p", "lies": "in the conduction band", "spin": "majority", "mean_eV": 4.85, "range_eV": [3.74, 6.24], "filled_percent": 0, "on_the_dopant_percent": 37}, {"shell": "p", "lies": "in the conduction band", "spin": "minority", "mean_eV": 4.92, "range_eV": [3.9, 6.6], "filled_percent": 0, "on_the_dopant_percent": 39}], "energies_looked_at_eV": [-1.2, 7.1]}}, "run_times": ["PBEsol relaxation of a doped cell in VASP, 12 runs (32 to 64 atoms): 147 to 1,343 s each on 8 vCPUs (AMD EPYC, Intel Xeon).", "r²SCAN relaxation of a doped cell in VASP, 10 runs (32 to 64 atoms): 1,190 to 5,478 s each on 32 vCPUs (AMD EPYC, Intel Xeon).", "r²SCAN relaxation of a doped cell in VASP, 3 runs (32 atoms): 723 to 4,189 s each on 16 vCPUs (AMD EPYC).", "r²SCAN stress of the doped cell in VASP (32 atoms): 1,461 s on 32 vCPUs (AMD EPYC).", "r²SCAN stress of the undoped cell in VASP (32 atoms): 444 s on 32 vCPUs (AMD EPYC).", "r²SCAN bands of the doped cell in VASP (32 atoms): 661 s on 32 vCPUs (Intel Xeon).", "r²SCAN bands of the undoped cell in VASP (32 atoms): 404 s on 32 vCPUs (AMD EPYC).", "TASK bands of the doped cell in VASP (32 atoms): 1,058 s on 32 vCPUs (Intel Xeon).", "TASK bands of the undoped cell in VASP (32 atoms): 360 s on 32 vCPUs (AMD EPYC).", "LAK bands of the doped cell in VASP (32 atoms): 591 s on 32 vCPUs (Intel Xeon).", "LAK bands of the undoped cell in VASP (32 atoms): 574 s on 32 vCPUs (Intel Xeon).", "HSE06 bands of the doped cell in VASP (32 atoms): 5,727 s on 32 vCPUs (AMD EPYC).", "HSE06 bands of the undoped cell in VASP (32 atoms): 1,768 s on 32 vCPUs (Intel Xeon)."]}